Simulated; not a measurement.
{"formula": "Rb2CuVS4", "space_group": "Fddd", "property": "relaxed structure and ground state", "method": {"name": "r²SCAN0", "program": "dft", "in_general": "The crystal is relaxed with density functional theory in a plane-wave PAW code, using r²SCAN0, a hybrid of r²SCAN with a quarter of exact exchange, with spin. DFT starts from a learned potential's guess (PET-MAD or PET-OMat) where that lies near the starting structure, and from the starting structure too where the guess goes far. A few collinear magnetic orders are tried wherever a moment survives, and the relaxation keeps the starting symmetry unless such an order lowers it. All this is at 0 K, for perfectly ordered crystals, without zero-point energy, spin–orbit coupling, a Hubbard U or long-range dispersion forces. Here r²SCAN relaxes each crystal first and searches its magnetic orders. r²SCAN0 then relaxes it again on a coarser k-mesh, and its energy is corrected to the usual mesh by the change that r²SCAN shows between the two. In HSE06, where we tested it, that leaves an error of about 2 meV per atom in an insulator, and up to 20 in a metal. Where both functionals give a crystal no moments and a gap of over 0.15 eV, and r²SCAN shows that the coarser mesh displaces its structure, that is corrected in the same way."}, "values": {"volume_Å3_per_atom": 26.86, "density_g_per_cm3": 3.2, "band_gap_eV": 3.27, "least_direct_gap_eV": 3.52, "magnetic_order": "none"}, "structure": {"origin_choice": 2, "cell": {"a": 5.449, "b": 13.423, "c": 23.501}, "sites": [["Rb", "16g", 0.125, 0.125, 0.4465], ["Cu", "8a", 0.125, 0.125, 0.125], ["V", "8b", 0.125, 0.125, 0.625], ["S", "32h", 0.1012, 0.2822, 0.9274]], "relaxed_in": "r²SCAN0", "starting_structure": "a measured one from the Crystallography Open Database", "before_relaxation": {"space_group": "Fddd", "origin_choice": 2, "cell": {"a": 5.448, "b": 13.31, "c": 23.431}, "sites": [["Rb", "16g", 0.125, 0.125, 0.4469], ["Cu", "8a", 0.125, 0.125, 0.125], ["V", "8b", 0.125, 0.125, 0.625], ["S", "32h", 0.105, 0.2802, 0.9284]]}}, "measured": ["Measured at 293 K: a = 5.448 Å, b = 13.310 Å and c = 23.431 Å (Rumpf et al., European Journal of Solid State and Inorganic Chemistry 34, 1187, 1997; COD 4030899). The relaxed volume is 1.2% larger. In the measured cell, the relaxed fractional coordinates put every atom within 0.05 Å of its measured place."], "notes_on_the_results": {"notes": ["Relaxed Rb₂CuVS₄: space group Fddd, 16 atoms in the primitive cell, 26.86 Å³ per atom, 3.20 g/cm³", "Neighbours: Rb has 8 S at 3.37 to 3.60 Å. Cu has 4 S at 2.30 Å and 2 V at 2.72 Å [CuS₄ tetrahedron, angles 99 to 115°]. V has 4 S at 2.14 Å and 2 Cu at 2.72 Å [VS₄ tetrahedron]. S has 1 V at 2.14 Å, 1 Cu at 2.30 Å (V–S–Cu 76°) and 4 Rb at 3.37 to 3.60 Å. The shortest Rb–Cu distance is 3.99 Å and Rb–V 3.99 Å.", "Formation energy: −1.276 eV per atom, from bcc Rb (space group Im-3m), fcc Cu (space group Fm-3m), bcc V (space group Im-3m) and orthorhombic S₈ (space group Fddd).", "Magnetism: no moments.", "r²SCAN had relaxed the crystal to 26.89 Å³ per atom.", "Band gap (r²SCAN0): 3.27 eV, indirect, from a point near k = (0.49, 0, 0) to Γ. The least direct gap is 3.52 eV, at a point near k = (0.46, 0, 0). On this structure r²SCAN's gap is 1.50 eV, and its least direct gap is 1.78 eV. Here k is in the reciprocal axes of the conventional cell."]}, "run_times": {"this_calculation": ["r²SCAN single point, 2 runs (16 atoms): 9 s (24 k-points) and 13 s (20 k-points, spin-polarised) on 4 vCPUs (AMD EPYC).", "r²SCAN single point, 2 runs (16 atoms, 160 k-points): 7 to 11 s each on 16 vCPUs (AMD EPYC).", "r²SCAN relaxation (16 atoms, 20 k-points, 5 steps): 12 s on 4 vCPUs (AMD EPYC).", "r²SCAN0 relaxation (16 atoms, 24 k-points, 4 steps): 60 s on 16 vCPUs (AMD EPYC).", "r²SCAN single point with band energies (16 atoms, 20 k-points, bands at 64 k-points): 10 s on 16 vCPUs (AMD EPYC).", "r²SCAN single point with band energies, 2 runs (16 atoms, 20 k-points): 9 s (bands at 14 k-points) and 11 s (bands at 27 k-points) on 4 vCPUs (AMD EPYC).", "r²SCAN0 single point with band energies (16 atoms, 40 k-points, bands at 2 k-points): 51 s on 32 vCPUs (AMD EPYC).", "Together these used 54 vCPU-minutes."]}}